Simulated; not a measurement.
{"formula": "C25H32F6NO2PRu", "space_group": "P1", "property": "electric field gradients and quadrupole couplings", "method": {"name": "r²SCAN+rVV10", "program": "dft", "known_error": "In our tests on 74 crystals, 83 quadrupole couplings of various elements lay typically 10% from the measured ones, and within 25% four times in five, though small ones can be far off."}, "notes": ["The gradients are for atoms at rest. Vzz is the tensor's principal value of largest size. A coupling is the size of eQVzz/h, for the isotope's tabulated quadrupole moment Q (Stone, IAEA, INDC(NDS)-0833, 2021). A site's number counts its element's sites in the structure's order.", "Our tests had no ²H, and no ¹⁴N in a molecule. Where water or a CH₃, NH₃ or NH₄ group turns, a measured coupling is an average, and can be far smaller.", "The remaining notes are on the crystal's structure and ground state.", "In a crystal of molecules, the gap in r²SCAN+rVV10 was typically 35 to 45% narrower than by G₀W₀ in our tests."], "caution": "Some of these results are doubtful; see the notes after them.", "structure": {"cell": {"a": 8.155, "b": 8.165, "c": 9.396, "alpha": 75.14, "beta": 84.36, "gamma": 80.95}, "sites": [["N", "1a", 0.0071, -0.0007, 0.0002], ["H", "1a", 0.0358, 0.9293, 0.2991], ["H", "1a", 0.0882, 0.5946, 0.208], ["H", "1a", 0.1359, 0.4316, 0.873], ["H", "1a", 0.1692, 0.1629, 0.0164], ["H", "1a", 0.1386, 0.4402, 0.6092], ["H", "1a", 0.1898, 0.0643, 0.2844], ["H", "1a", 0.2303, 0.8859, 0.2054], ["H", "1a", 0.2417, 0.656, 0.9534], ["H", "1a", 0.2533, 0.6767, 0.4227], ["H", "1a", 0.3597, 0.9028, 0.4999], ["H", "1a", 0.3645, 0.1188, 0.5683], ["H", "1a", 0.4142, 0.7813, 1.0054], ["H", "1a", 0.4908, 0.3326, 0.6445], ["H", "1a", 0.5296, 0.0049, 0.0842], ["H", "1a", 0.5734, 0.2785, 0.9062], ["H", "1a", 0.611, 0.7076, 0.3672], ["H", "1a", 0.6615, 0.5321, 0.8602], ["H", "1a", 0.6527, 0.7122, 0.179], ["H", "1a", 0.6301, 0.5837, 0.6688], ["H", "1a", 0.723, 0.8677, 0.2522], ["H", "1a", 0.7359, 0.879, 0.4994], ["H", "1a", 0.8065, 0.1915, 0.4281], ["H", "1a", 0.8241, 0.4738, 0.7362], ["H", "1a", 0.8269, 0.1866, 0.1798], ["H", "1a", 0.8423, 0.4827, 0.3324], ["H", "1a", 0.8718, 0.7148, 0.9558], ["H", "1a", 0.8846, 0.3236, 0.01], ["H", "1a", 0.9179, 0.6347, 0.4056], ["H", "1a", 0.8605, 0.2812, 0.5681], ["H", "1a", 1.016, 0.167, 0.4754], ["H", "1a", 0.9791, 0.3228, 0.1716], ["H", "1a", 0.9811, 0.8805, 0.0548], ["Ru", "1a", 0.6363, 0.9721, 0.7761], ["C", "1a", 0.0681, 0.1027, 0.0844], ["C", "1a", 0.1351, 0.9882, 0.2266], ["C", "1a", 0.1845, 0.5355, 0.7919], ["C", "1a", 0.1849, 0.5411, 0.6428], ["C", "1a", 0.2457, 0.6623, 0.8367], ["C", "1a", 0.2482, 0.6742, 0.5387], ["C", "1a", 0.3076, 0.7981, 0.7331], ["C", "1a", 0.3086, 0.8019, 0.583], ["C", "1a", 0.3712, 0.9332, 0.7818], ["C", "1a", 0.3957, 0.0925, 0.6818], ["C", "1a", 0.421, 0.9042, 0.9284], ["C", "1a", 0.4671, 0.2171, 0.7258], ["C", "1a", 0.4895, 0.0304, 0.9733], ["C", "1a", 0.5141, 0.1866, 0.872], ["C", "1a", 0.7035, 0.7337, 0.275], ["C", "1a", 0.7208, 0.573, 0.75], ["C", "1a", 0.7837, 0.7388, 0.7328], ["C", "1a", 0.7865, 0.8753, 0.6025], ["C", "1a", 0.8552, 0.7907, 0.8442], ["C", "1a", 0.861, 0.0105, 0.63], ["C", "1a", 0.8645, 0.6159, 0.309], ["C", "1a", 0.8864, 0.1722, 0.5191], ["C", "1a", 0.9039, 0.9572, 0.7818], ["C", "1a", 0.9312, 0.2424, 0.1132], ["C", "1a", 0.98, 0.0643, 0.8565], ["P", "1a", 0.4157, 0.3726, 0.2481], ["O", "1a", 0.0158, 0.2057, 0.7876], ["O", "1a", 0.9783, 0.6523, 0.1824], ["F", "1a", 0.2584, 0.3272, 0.364], ["F", "1a", 0.316, 0.3425, 0.1191], ["F", "1a", 0.3308, 0.5741, 0.2097], ["F", "1a", 0.4971, 0.1738, 0.2868], ["F", "1a", 0.5125, 0.4054, 0.3774], ["F", "1a", 0.5683, 0.4238, 0.131]], "relaxed_in": "r²SCAN+rVV10", "starting_structure": "a measured one from the Crystallography Open Database"}, "values": {"sites": {"N": {"Vzz_1e21_V_per_m2": -7.16, "asymmetry": 0.22, "Vzz_axis": "at 89° to the line to its nearest atom, an H", "isotope": "14N", "quadrupole_coupling_size_MHz": 3.54, "highest_NQR_line_MHz": 2.85}, "H1": {"Vzz_1e21_V_per_m2": 2.79, "asymmetry": 0.03, "isotope": "2H", "quadrupole_coupling_size_MHz": 0.193, "highest_NQR_line_MHz": 0.146}, "H2": {"Vzz_1e21_V_per_m2": 4.07, "asymmetry": 0.14, "isotope": "2H", "quadrupole_coupling_size_MHz": 0.281, "highest_NQR_line_MHz": 0.221}, "H3": {"Vzz_1e21_V_per_m2": 2.87, "asymmetry": 0.03, "isotope": "2H", "quadrupole_coupling_size_MHz": 0.199, "highest_NQR_line_MHz": 0.15}, "H4": {"Vzz_1e21_V_per_m2": 2.68, "asymmetry": 0.04, "isotope": "2H", "quadrupole_coupling_size_MHz": 0.185, "highest_NQR_line_MHz": 0.141}, "H5": {"Vzz_1e21_V_per_m2": 2.84, "asymmetry": 0.03, "isotope": "2H", "quadrupole_coupling_size_MHz": 0.196, "highest_NQR_line_MHz": 0.149}, "H6": {"Vzz_1e21_V_per_m2": 2.81, "asymmetry": 0.02, "isotope": "2H", "quadrupole_coupling_size_MHz": 0.194, "highest_NQR_line_MHz": 0.147}, "H7": {"Vzz_1e21_V_per_m2": 2.81, "asymmetry": 0.03, "isotope": "2H", "quadrupole_coupling_size_MHz": 0.194, "highest_NQR_line_MHz": 0.147}, "H8": {"Vzz_1e21_V_per_m2": 2.88, "asymmetry": 0.07, "isotope": "2H", "quadrupole_coupling_size_MHz": 0.199, "highest_NQR_line_MHz": 0.153}, "H9": {"Vzz_1e21_V_per_m2": 2.87, "asymmetry": 0.06, "isotope": "2H", "quadrupole_coupling_size_MHz": 0.198, "highest_NQR_line_MHz": 0.152}, "H10": {"Vzz_1e21_V_per_m2": 2.85, "asymmetry": 0.07, "isotope": "2H", "quadrupole_coupling_size_MHz": 0.197, "highest_NQR_line_MHz": 0.152}, "H11": {"Vzz_1e21_V_per_m2": 2.83, "asymmetry": 0.06, "isotope": "2H", "quadrupole_coupling_size_MHz": 0.196, "highest_NQR_line_MHz": 0.15}, "H12": {"Vzz_1e21_V_per_m2": 2.79, "asymmetry": 0.07, "isotope": "2H", "quadrupole_coupling_size_MHz": 0.193, "highest_NQR_line_MHz": 0.148}, "H13": {"Vzz_1e21_V_per_m2": 2.85, "asymmetry": 0.05, "isotope": "2H", "quadrupole_coupling_size_MHz": 0.197, "highest_NQR_line_MHz": 0.15}, "H14": {"Vzz_1e21_V_per_m2": 2.85, "asymmetry": 0.06, "isotope": "2H", "quadrupole_coupling_size_MHz": 0.197, "highest_NQR_line_MHz": 0.151}, "H15": {"Vzz_1e21_V_per_m2": 2.87, "asymmetry": 0.05, "isotope": "2H", "quadrupole_coupling_size_MHz": 0.198, "highest_NQR_line_MHz": 0.151}, "H16": {"Vzz_1e21_V_per_m2": 2.81, "asymmetry": 0.03, "isotope": "2H", "quadrupole_coupling_size_MHz": 0.194, "highest_NQR_line_MHz": 0.147}, "H17": {"Vzz_1e21_V_per_m2": 2.75, "asymmetry": 0.05, "isotope": "2H", "quadrupole_coupling_size_MHz": 0.19, "highest_NQR_line_MHz": 0.145}, "H18": {"Vzz_1e21_V_per_m2": 2.8, "asymmetry": 0.03, "isotope": "2H", "quadrupole_coupling_size_MHz": 0.193, "highest_NQR_line_MHz": 0.146}, "H19": {"Vzz_1e21_V_per_m2": 2.79, "asymmetry": 0.05, "isotope": "2H", "quadrupole_coupling_size_MHz": 0.193, "highest_NQR_line_MHz": 0.147}, "H20": {"Vzz_1e21_V_per_m2": 2.77, "asymmetry": 0.03, "isotope": "2H", "quadrupole_coupling_size_MHz": 0.191, "highest_NQR_line_MHz": 0.145}, "H21": {"Vzz_1e21_V_per_m2": 2.91, "asymmetry": 0.05, "isotope": "2H", "quadrupole_coupling_size_MHz": 0.201, "highest_NQR_line_MHz": 0.154}, "H22": {"Vzz_1e21_V_per_m2": 2.78, "asymmetry": 0.05, "isotope": "2H", "quadrupole_coupling_size_MHz": 0.192, "highest_NQR_line_MHz": 0.147}, "H23": {"Vzz_1e21_V_per_m2": 2.64, "asymmetry": 0.03, "isotope": "2H", "quadrupole_coupling_size_MHz": 0.183, "highest_NQR_line_MHz": 0.138}, "H24": {"Vzz_1e21_V_per_m2": 2.8, "asymmetry": 0.02, "isotope": "2H", "quadrupole_coupling_size_MHz": 0.193, "highest_NQR_line_MHz": 0.146}, "H25": {"Vzz_1e21_V_per_m2": 2.68, "asymmetry": 0.07, "isotope": "2H", "quadrupole_coupling_size_MHz": 0.185, "highest_NQR_line_MHz": 0.142}, "H26": {"Vzz_1e21_V_per_m2": 2.76, "asymmetry": 0.06, "isotope": "2H", "quadrupole_coupling_size_MHz": 0.191, "highest_NQR_line_MHz": 0.146}, "H27": {"Vzz_1e21_V_per_m2": 2.83, "asymmetry": 0.01, "isotope": "2H", "quadrupole_coupling_size_MHz": 0.196, "highest_NQR_line_MHz": 0.147}, "H28": {"Vzz_1e21_V_per_m2": 2.62, "asymmetry": 0.07, "isotope": "2H", "quadrupole_coupling_size_MHz": 0.181, "highest_NQR_line_MHz": 0.139}, "H29": {"Vzz_1e21_V_per_m2": 2.86, "asymmetry": 0.05, "isotope": "2H", "quadrupole_coupling_size_MHz": 0.198, "highest_NQR_line_MHz": 0.151}, "H30": {"Vzz_1e21_V_per_m2": 2.76, "asymmetry": 0.04, "isotope": "2H", "quadrupole_coupling_size_MHz": 0.191, "highest_NQR_line_MHz": 0.145}, "H31": {"Vzz_1e21_V_per_m2": 2.82, "asymmetry": 0.02, "isotope": "2H", "quadrupole_coupling_size_MHz": 0.195, "highest_NQR_line_MHz": 0.147}, "H32": {"Vzz_1e21_V_per_m2": 3.17, "asymmetry": 0.2, "isotope": "2H", "quadrupole_coupling_size_MHz": 0.219, "highest_NQR_line_MHz": 0.175}, "Ru": {"Vzz_1e21_V_per_m2": 5.77, "asymmetry": 0.55, "isotope": "101Ru", "quadrupole_coupling_size_MHz": 64.2, "highest_NQR_line_MHz": 18.3}, "C1": {"Vzz_1e21_V_per_m2": 3.08, "asymmetry": 0.29}, "C2": {"Vzz_1e21_V_per_m2": 0.55, "asymmetry": 0.83}, "C3": {"Vzz_1e21_V_per_m2": 3.31, "asymmetry": 0.04}, "C4": {"Vzz_1e21_V_per_m2": 3.37, "asymmetry": 0.03}, "C5": {"Vzz_1e21_V_per_m2": 2.92, "asymmetry": 0.18}, "C6": {"Vzz_1e21_V_per_m2": 3.22, "asymmetry": 0.07}, "C7": {"Vzz_1e21_V_per_m2": 2.19, "asymmetry": 0.79}, "C8": {"Vzz_1e21_V_per_m2": 2.77, "asymmetry": 0.21}, "C9": {"Vzz_1e21_V_per_m2": 3.0, "asymmetry": 0.06}, "C10": {"Vzz_1e21_V_per_m2": 3.15, "asymmetry": 0.26}, "C11": {"Vzz_1e21_V_per_m2": 3.01, "asymmetry": 0.22}, "C12": {"Vzz_1e21_V_per_m2": 3.25, "asymmetry": 0.18}, "C13": {"Vzz_1e21_V_per_m2": 3.26, "asymmetry": 0.17}, "C14": {"Vzz_1e21_V_per_m2": 3.3, "asymmetry": 0.12}, "C15": {"Vzz_1e21_V_per_m2": 0.45, "asymmetry": 0.28}, "C16": {"Vzz_1e21_V_per_m2": 1.08, "asymmetry": 0.11}, "C17": {"Vzz_1e21_V_per_m2": 3.05, "asymmetry": 0.13}, "C18": {"Vzz_1e21_V_per_m2": 2.62, "asymmetry": 0.13}, "C19": {"Vzz_1e21_V_per_m2": 2.67, "asymmetry": 0.41}, "C20": {"Vzz_1e21_V_per_m2": 3.11, "asymmetry": 0.25}, "C21": {"Vzz_1e21_V_per_m2": 4.03, "asymmetry": 0.15}, "C22": {"Vzz_1e21_V_per_m2": 1.24, "asymmetry": 0.32}, "C23": {"Vzz_1e21_V_per_m2": 2.2, "asymmetry": 0.07}, "C24": {"Vzz_1e21_V_per_m2": 0.64, "asymmetry": 0.28}, "C25": {"Vzz_1e21_V_per_m2": 3.04, "asymmetry": 0.28}, "P": {"Vzz_1e21_V_per_m2": 0.88, "asymmetry": 0.53}, "O1": {"Vzz_1e21_V_per_m2": -15.3, "asymmetry": 0.26, "isotope": "17O", "quadrupole_coupling_size_MHz": 9.44, "highest_NQR_line_MHz": 2.79}, "O2": {"Vzz_1e21_V_per_m2": -17.4, "asymmetry": 0.82, "isotope": "17O", "quadrupole_coupling_size_MHz": 10.8, "highest_NQR_line_MHz": 2.93}, "F1": {"Vzz_1e21_V_per_m2": 18.9, "asymmetry": 0.06}, "F2": {"Vzz_1e21_V_per_m2": 19.2, "asymmetry": 0.03}, "F3": {"Vzz_1e21_V_per_m2": 18.3, "asymmetry": 0.07}, "F4": {"Vzz_1e21_V_per_m2": 19.1, "asymmetry": 0.03}, "F5": {"Vzz_1e21_V_per_m2": 19.4, "asymmetry": 0.01}, "F6": {"Vzz_1e21_V_per_m2": 19.2, "asymmetry": 0.02}}}, "ground_state": {"method": "r²SCAN+rVV10", "program": "dft", "energy_above_hull_meV_per_atom": 112, "magnetic_order": "none"}, "notes_on_the_results": {"notes": ["By Löwdin's projections, N's p orbital along the axis of Vzz holds 1.61 electrons, and the two across it 1.24 each on average. These counts move charge from anions to cations, so they compare only between sites with like neighbours, and to about 0.03 electron. In our tests such counts followed large changes of a gradient, but not always those of about 10%.", "Where the asymmetry is near 1, Vzz's sign and axis say little.", "The remaining notes are on the crystal's structure and ground state.", "Its volume ends 7% smaller than in the measured structure from which it began. The calculation leaves out thermal and zero-point expansion."]}, "run_times": {"this_property": ["r²SCAN+rVV10 single point with electric field gradients (68 atoms, 75 k-points): 32 s on 16 vCPUs (AMD EPYC).", "r²SCAN+rVV10 single point (68 atoms, 75 k-points): 65 s on 16 vCPUs (AMD EPYC).", "Together these used 26 vCPU-minutes."]}}